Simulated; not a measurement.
{"material": "amorphous Al₀.₈Sr₀.₂O₁.₀₂N₀.₂₅ on InP", "family": "amorphous insulators on silicon, germanium and other cubic channels", "design": {"channel": "InP", "host": "Al", "guest": "Sr", "share": 0.2, "nitrogen": 0.2}, "what": "one cell of amorphous Al₀.₈Sr₀.₂O₁.₀₂N₀.₂₅", "formula": "Al44Sr11N14O56", "method": "Quenched from the melt with the learned potential PET-MAD, which also gave the vibrations, and relaxed with its cell in r²SCAN (our DFT code). The gap with vibrations is from one snapshot, so its difference from the gap at rest is noisy. A gap is at Γ. It passes over one filled level for every 20 anions, and up to as many empty ones that are spread over fewer than ten atoms. Our DFT code is version 0.2.0, and VASP is version 6.6.1, in our patched build r10. PET-MAD gives forces in two ways, as the gradient of its energy and by a quicker direct prediction, which needn't agree with it. This cell was quenched with the gradient, and the glasses in the method's own check against measurements with the direct forces. The optical permittivity is from r²SCAN in VASP.", "check_against_measurements": {"summary": "This method failed its check, against internal photoemission from one group on 12 channels and photoemission from seven groups on silicon. Between channels, a change in the insulator's conduction edge over the channel's valence edge was 0.68 eV off (root mean square), where 0.5 was allowed and predicting no change gives 0.70. A change of insulator was 0.69 eV off for electrons, against 0.64, and 0.87 for holes, against 0.92. Without silica, both were about twice as far off as predicting no change. Against internal photoemission, the conduction edges of insulators other than silica lay 0.5 eV too low on silicon, on average, and 0.5 eV too high on germanium. Barriers for holes were 0.7 eV too high on average, and Al₂O₃'s and HfO₂'s on silicon 0.9 to 2.3 eV too high. Nine of the alloy channels weren't compared, SiGe among them. The channel's gap, which the barrier for electrons subtracts, is unchecked, as are the density, the permittivity and the bonds.", "properties": {}}, "caveats": ["By our own rule, a cell is partly crystallised if its cations' strongest Bragg peak is over half a perfect crystal's. Glassy ones have 0.15 to 0.4 of it, and some lie between.", "The hybrid's gaps of these glasses can miss those of real films by about 2 eV either way. Silica's is 9.9 eV against a measured 8.9 (Afanas'ev and Stesmans, 2000)."], "quench_ps": 13.8, "partly_crystallised": false, "density_g_cm3": 3.371, "optical_permittivity_zz": 3.089, "gap_ev": {"r2scan": 3.361, "hse06": 4.189, "dielectric_dependent_pbe0": 5.548, "dielectric_dependent_pbe0_with_vibrations": 5.458}, "cations": {"Al": {"anions_around": 4.136, "median_bond_angstrom": 1.816}, "Sr": {"anions_around": 6.364, "median_bond_angstrom": 2.635}}, "largest_force_left_ev_angstrom": 0.074, "structure_from_learned_potential": {"lattice_angstrom": [[11.799, 0.0, 0.0], [0.0, 11.799, 0.0], [0.0, 0.0, 11.799]], "sites_fractional": [["Sr", 0.5095, 0.3145, 0.2783], ["O", 0.1095, 0.5911, 0.5491], ["Sr", 0.0336, 0.2818, 0.0464], ["O", 0.1114, 0.4727, 0.2111], ["Al", 0.9213, 0.5093, 0.9415], ["O", 0.3617, 0.1366, 0.2621], ["O", 0.9126, 0.6152, 0.3188], ["Al", 0.2787, 0.3742, 0.4563], ["Al", 0.2274, 0.0951, 0.9385], ["O", 0.9834, 0.7412, 0.6844], ["O", 0.886, 0.1056, 0.3291], ["O", 0.1304, 0.3644, 0.4291], ["Al", 0.7635, 0.6243, 0.3048], ["Al", 0.7244, 0.7469, 0.5506], ["O", 0.8477, 0.0087, 0.9033], ["Al", 0.5957, 0.1336, 0.5545], ["O", 0.0616, 0.6948, 0.167], ["Sr", 0.5927, 0.696, 0.8558], ["O", 0.8346, 0.8374, 0.4885], ["Al", 0.7783, 0.1927, 0.666], ["O", 0.0556, 0.8935, 0.5163], ["O", 0.0702, 0.1367, 0.4777], ["O", 0.6766, 0.6769, 0.4266], ["Al", 0.2977, 0.8207, 0.9407], ["N", 0.5063, 0.3347, 0.0685], ["O", 0.912, 0.1795, 0.7274], ["Al", 0.018, 0.2699, 0.7838], ["Sr", 0.0234, 0.0074, 0.8063], ["N", 0.6282, 0.8682, 0.5688], ["O", 0.4322, 0.8242, 0.4599], ["O", 0.9847, 0.6192, 0.864], ["Al", 0.8668, 0.6622, 0.7676], ["Al", 0.3775, 0.5907, 0.3103], ["O", 0.7753, 0.6456, 0.6434], ["O", 0.9284, 0.3516, 0.2537], ["O", 0.2937, 0.4243, 0.5963], ["Al", 0.4881, 0.927, 0.5527], ["Al", 0.5707, 0.3149, 0.7424], ["O", 0.5396, 0.8418, 0.0809], ["N", 0.7443, 0.1086, 0.5239], ["Al", 0.787, 0.3895, 0.8168], ["O", 0.0605, 0.9746, 0.2641], ["Al", 0.7749, 0.9127, 0.8197], ["Sr", 0.7419, 0.4625, 0.5216], ["N", 0.6152, 0.172, 0.6978], ["Sr", 0.0808, 0.7267, 0.3807], ["Al", 0.4314, 0.4894, 0.5759], ["N", 0.248, 0.788, 0.6447], ["Al", 0.123, 0.6923, 0.6584], ["O", 0.634, 0.9208, 0.8823], ["Al", 0.3926, 0.3082, 0.9613], ["O", 0.7624, 0.3449, 0.6803], ["Al", 0.051, 0.0103, 0.1206], ["Al", 0.7818, 0.3574, 0.2453], ["Sr", 0.7849, 0.9277, 0.2982], ["O", 0.113, 0.4876, 0.9923], ["O", 0.4397, 0.3001, 0.8139], ["O", 0.1871, 0.0367, 0.6585], ["O", 0.2841, 0.6752, 0.389], ["N", 0.2654, 0.9554, 0.8692], ["O", 0.6637, 0.3284, 0.8747], ["Al", 0.0686, 0.3549, 0.2931], ["Al", 0.7184, 0.5094, 0.11], ["O", 0.2461, 0.3119, 0.1128], ["O", 0.263, 0.0006, 0.4292], ["O", 0.9398, 0.1076, 0.092], ["Al", 0.5829, 0.7139, 0.1511], ["Al", 0.1571, 0.4798, 0.6422], ["O", 0.1778, 0.7224, 0.9476], ["N", 0.7041, 0.4885, 0.2692], ["O", 0.7965, 0.7666, 0.8516], ["Al", 0.754, 0.9596, 0.5695], ["Sr", 0.2708, 0.232, 0.7024], ["O", 0.5462, 0.4072, 0.6201], ["Al", 0.8142, 0.0641, 0.0322], ["Al", 0.2774, 0.9294, 0.7143], ["Al", 0.9398, 0.8549, 0.5975], ["N", 0.1208, 0.1885, 0.8689], ["O", 0.666, 0.1201, 0.0246], ["O", 0.7631, 0.9394, 0.0995], ["O", 0.3954, 0.4672, 0.4082], ["Sr", 0.4904, 0.0634, 0.8357], ["O", 0.3567, 0.163, 0.9648], ["N", 0.8729, 0.5467, 0.0807], ["Al", 0.6332, 0.9437, 0.0304], ["Al", 0.138, 0.7833, 0.0789], ["O", 0.2789, 0.8322, 0.0935], ["Al", 0.6385, 0.2755, 0.0166], ["Al", 0.3366, 0.7261, 0.5231], ["O", 0.8944, 0.2987, 0.4872], ["N", 0.8479, 0.9396, 0.6865], ["O", 0.7957, 0.535, 0.842], ["Al", 0.2446, 0.1816, 0.1793], ["O", 0.3393, 0.2431, 0.4705], ["N", 0.0844, 0.3433, 0.6628], ["O", 0.7256, 0.7257, 0.2016], ["O", 0.1803, 0.0823, 0.0858], ["N", 0.5862, 0.5871, 0.0558], ["O", 0.9257, 0.3645, 0.8792], ["O", 0.0409, 0.8894, 0.0389], ["O", 0.3542, 0.5229, 0.178], ["Al", 0.3293, 0.6729, 0.7354], ["Al", 0.1321, 0.5949, 0.8906], ["Al", 0.035, 0.2807, 0.5305], ["O", 0.7433, 0.3472, 0.0961], ["Al", 0.8131, 0.1955, 0.4157], ["N", 0.1971, 0.5843, 0.7542], ["O", 0.4931, 0.6881, 0.2784], ["O", 0.1139, 0.2113, 0.2606], ["O", 0.3904, 0.7362, 0.8565], ["N", 0.4231, 0.6336, 0.6163], ["O", 0.7066, 0.264, 0.3373], ["O", 0.5895, 0.8978, 0.3116], ["Al", 0.0315, 0.1023, 0.3329], ["Al", 0.9843, 0.5651, 0.1908], ["O", 0.4893, 0.0677, 0.4766], ["Sr", 0.8737, 0.765, 0.0445], ["Al", 0.4642, 0.4889, 0.0648], ["Al", 0.3554, 0.1116, 0.4112], ["Al", 0.2302, 0.4592, 0.0929], ["Al", 0.562, 0.7783, 0.389], ["Sr", 0.3894, 0.9074, 0.2428], ["Al", 0.1465, 0.0101, 0.5203], ["O", 0.3424, 0.4571, 0.9763], ["O", 0.4155, 0.9679, 0.6721]]}, "structure_after_r2scan": {"lattice_angstrom": [[11.562, 0.415, 0.07], [0.415, 11.401, -0.042], [0.07, -0.042, 12.135]], "sites_fractional": [["Sr", 0.514, 0.3211, 0.2837], ["O", 0.1103, 0.5887, 0.5571], ["Sr", 0.0271, 0.2811, 0.046], ["O", 0.1099, 0.4809, 0.217], ["Al", 0.9222, 0.5119, 0.9393], ["O", 0.3658, 0.0932, 0.2485], ["O", 0.904, 0.6304, 0.3083], ["Al", 0.2674, 0.3799, 0.437], ["Al", 0.2252, 0.0922, 0.9336], ["O", 0.9968, 0.7652, 0.6913], ["O", 0.9021, 0.0873, 0.3462], ["O", 0.1154, 0.3762, 0.4263], ["Al", 0.7535, 0.6221, 0.3167], ["Al", 0.7323, 0.7441, 0.5656], ["O", 0.8392, 0.9964, 0.8988], ["Al", 0.5801, 0.1884, 0.5578], ["O", 0.0556, 0.7025, 0.1583], ["Sr", 0.6132, 0.6646, 0.8347], ["O", 0.8425, 0.8322, 0.5026], ["Al", 0.7742, 0.1404, 0.6728], ["O", 0.0584, 0.8988, 0.5074], ["O", 0.0787, 0.1421, 0.4786], ["O", 0.6791, 0.6691, 0.4473], ["Al", 0.3066, 0.8018, 0.9335], ["N", 0.5016, 0.3415, 0.0658], ["O", 0.8592, 0.2514, 0.7296], ["Al", 0.0064, 0.2712, 0.7824], ["Sr", 0.0315, 0.9739, 0.8234], ["N", 0.6447, 0.8717, 0.6335], ["O", 0.4612, 0.8235, 0.4743], ["O", 0.9945, 0.6118, 0.8544], ["Al", 0.8815, 0.6562, 0.7576], ["Al", 0.3712, 0.6052, 0.3108], ["O", 0.8048, 0.6296, 0.6356], ["O", 0.931, 0.3557, 0.2401], ["O", 0.2947, 0.3964, 0.5793], ["Al", 0.5084, 0.9364, 0.5645], ["Al", 0.5826, 0.3119, 0.7752], ["O", 0.5298, 0.8717, 0.1131], ["N", 0.7293, 0.1252, 0.5229], ["Al", 0.7851, 0.3818, 0.8108], ["O", 0.0905, 0.9694, 0.2539], ["Al", 0.7545, 0.9191, 0.7963], ["Sr", 0.7278, 0.455, 0.5366], ["N", 0.6121, 0.17, 0.707], ["Sr", 0.0712, 0.71, 0.3961], ["Al", 0.4332, 0.4591, 0.5476], ["N", 0.2641, 0.7766, 0.6494], ["Al", 0.1345, 0.6914, 0.6631], ["O", 0.6311, 0.9132, 0.9007], ["Al", 0.3897, 0.3226, 0.9581], ["O", 0.6659, 0.4208, 0.7175], ["Al", 0.0596, 0.0129, 0.1176], ["Al", 0.7827, 0.3534, 0.2411], ["Sr", 0.8231, 0.9072, 0.2923], ["O", 0.1048, 0.4864, 0.9992], ["O", 0.4389, 0.3359, 0.8167], ["O", 0.1763, 0.0254, 0.6662], ["O", 0.2839, 0.7019, 0.3961], ["N", 0.2735, 0.9458, 0.8692], ["O", 0.6819, 0.3067, 0.8911], ["Al", 0.0665, 0.3568, 0.2906], ["Al", 0.7168, 0.5135, 0.1095], ["O", 0.2516, 0.3107, 0.1178], ["O", 0.2697, 0.0038, 0.4352], ["O", 0.9336, 0.1045, 0.094], ["Al", 0.566, 0.7267, 0.1559], ["Al", 0.1607, 0.4676, 0.6409], ["O", 0.177, 0.7159, 0.9352], ["N", 0.698, 0.4923, 0.2641], ["O", 0.7999, 0.7714, 0.8226], ["Al", 0.734, 0.9624, 0.538], ["Sr", 0.2723, 0.2185, 0.7171], ["O", 0.5385, 0.3402, 0.5244], ["Al", 0.8142, 0.0535, 0.0297], ["Al", 0.2836, 0.921, 0.7173], ["Al", 0.9437, 0.8794, 0.5995], ["N", 0.1037, 0.1738, 0.8632], ["O", 0.662, 0.1141, 0.0374], ["O", 0.7684, 0.9277, 0.1023], ["O", 0.3792, 0.4792, 0.3998], ["Sr", 0.4918, 0.0507, 0.8319], ["O", 0.3434, 0.1799, 0.9304], ["N", 0.8658, 0.5619, 0.0743], ["Al", 0.6284, 0.9515, 0.0433], ["Al", 0.1408, 0.7741, 0.0678], ["O", 0.2853, 0.8074, 0.0823], ["Al", 0.6416, 0.2738, 0.026], ["Al", 0.3586, 0.7259, 0.5269], ["O", 0.8882, 0.3059, 0.4776], ["N", 0.846, 0.9862, 0.677], ["O", 0.8013, 0.5374, 0.8421], ["Al", 0.2525, 0.1754, 0.1816], ["O", 0.3367, 0.2557, 0.3886], ["N", 0.0785, 0.3374, 0.6614], ["O", 0.6841, 0.7483, 0.2504], ["O", 0.1854, 0.0867, 0.079], ["N", 0.5806, 0.5992, 0.0606], ["O", 0.9297, 0.3651, 0.8864], ["O", 0.0475, 0.8954, 0.0289], ["O", 0.3466, 0.5372, 0.1825], ["Al", 0.3458, 0.6459, 0.7287], ["Al", 0.1466, 0.5768, 0.8882], ["Al", 0.03, 0.2889, 0.526], ["O", 0.747, 0.3483, 0.097], ["Al", 0.8117, 0.191, 0.4162], ["N", 0.2097, 0.5659, 0.7508], ["O", 0.4793, 0.7078, 0.2815], ["O", 0.1195, 0.2066, 0.2629], ["O", 0.4019, 0.7093, 0.8489], ["N", 0.437, 0.6026, 0.6061], ["O", 0.7147, 0.2511, 0.3187], ["O", 0.6502, 0.9161, 0.4125], ["Al", 0.0498, 0.094, 0.3385], ["Al", 0.9763, 0.5765, 0.1824], ["O", 0.4844, 0.0875, 0.4939], ["Sr", 0.88, 0.775, 0.0049], ["Al", 0.4569, 0.5022, 0.0684], ["Al", 0.3663, 0.1067, 0.3978], ["Al", 0.2237, 0.464, 0.1034], ["Al", 0.5837, 0.7835, 0.3791], ["Sr", 0.3244, 0.8877, 0.2565], ["Al", 0.153, 0.0094, 0.5276], ["O", 0.3284, 0.4762, 0.9853], ["O", 0.4103, 0.9772, 0.6702]]}, "run_times": ["r²SCAN and HSE06 on the channel's crystal in our DFT code (8 atoms): 28 s on 16 vCPUs (AMD EPYC).", "melt and quench of the insulator on the channel with PET-MAD, 10 runs (269 atoms): 1,172 to 1,693 s each on 16 vCPUs (AMD EPYC, Intel Xeon).", "r²SCAN relaxation of the stack in our DFT code, 10 runs (269 atoms): 198 to 366 s each on 16 vCPUs (AMD EPYC, Intel Xeon).", "melt, quench and vibrations of the glass with PET-MAD, on its energy's gradient, 6 runs (125 atoms): 3,577 to 3,796 s each on 4 vCPUs (AMD EPYC).", "r²SCAN relaxation of the glass in our DFT code, 6 runs (125 atoms): 117 to 404 s each on 16 vCPUs (AMD EPYC).", "levels of the glass in our DFT code, once with HSE06 and twice with dielectric-dependent PBE0, 6 runs (125 atoms): 162 to 287 s each on 16 vCPUs (AMD EPYC, Intel Xeon)."]}